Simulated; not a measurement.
{"formula": "SrSb2", "space_group": "P2_1/m", "property": "surface energy and work function", "of": {"face": "(1 0 -2)", "termination": "Sb, with SrSb at 0.23 Å beneath it as cut"}, "method": {"name": "r²SCAN+rVV10 on a slab", "program": "dft", "known_error": "In our r²SCAN tests, work functions were 0.2 eV too low on average and up to 0.7 (37 faces of 16 crystals), and five elements' mean surface energies within 21% of measurement; compounds' are untested."}, "notes": ["The surface stress is rough: in our test on one face of a metal, it went from 0.8 to 1.9 N/m with the mesh and the thickness.", "The cut breaks 15.3 Sr–Sb (3.39 to 3.67 Å) bonds per nm², for the two new faces together.", "The slab is bare and stoichiometric. A learned potential (PET-OMat) chose its cut and starting positions, from which r²SCAN+rVV10 relaxed it. A reconstruction may have been missed, and no other thickness was tried.", "The values leave out spin–orbit coupling."], "caution": "The crystal's structure or ground state is in some doubt; see the notes after the results.", "values": {"surface_energy_J_per_m2": 0.53, "work_function_eV": 3.44, "tensile_surface_stress_averaged_over_directions_N_per_m": 1.2, "outer_atoms_move_out_from_slab_middle_A": {"Sb": 0.2}}, "structure": {"cell": {"a": 4.908, "b": 4.296, "c": 9.224, "beta": 100.86}, "sites": [["Sr", "2e", 0.1016, 0.25, 0.2145], ["Sb", "2e", 0.4371, 0.25, 0.8909], ["Sb", "2e", 0.6883, 0.25, 0.4808]], "relaxed_in": "r²SCAN+rVV10", "starting_structure": "a calculated one from the Materials Project", "slab": {"atoms": 24, "thickness_A": 14.7, "surface_cell": {"a": 4.3, "b": 12.14, "gamma": 90.0}}}, "ground_state": {"method": "r²SCAN+rVV10", "program": "dft", "energy_above_hull_meV_per_atom": 0, "magnetic_order": "none"}, "notes_on_the_results": {"notes": ["The remaining notes are on the crystal's structure and ground state.", "Learned potentials relaxed some other structures of this formula and put them higher, and DFT didn't calculate them, so one may still be lower.", "The ground state's bands, in r²SCAN+rVV10, touch or overlap only slightly, and that functional can close a real gap."]}, "run_times": {"this_property": ["The learned potential PET-OMat, first guess at the structure, which DFT may not use (6 atoms): 8 s on 4 vCPUs (Intel Xeon).", "The learned potential PET-OMat, screening and relaxations of candidate slabs, 3 runs (at most 128 atoms): from 23 s (1 face) to 2.2 min (14 faces) on 16 vCPUs, summing to 3.1 min.", "r²SCAN+rVV10 relaxation in a fixed cell, 4 runs (cell with vacuum): from 21 s (12 atoms, 72 k-points, 7 steps) to 2.3 min (24 atoms, 36 k-points, 8 steps) on 16 vCPUs (AMD EPYC), summing to 3.9 min.", "r²SCAN+rVV10 single point, 8 runs: from 11 s (6 atoms, 1,092 k-points) to 2.2 min (24 atoms, 81 k-points, cell with vacuum) on 16 vCPUs (AMD EPYC), summing to 4.7 min.", "r²SCAN+rVV10 single point with band energies (18 atoms, 78 k-points, bands at 21 k-points, cell with vacuum): 31 s on 16 vCPUs (AMD EPYC).", "Together these used 3.3 vCPU-hours.", "These runs were for 4 cuts of its faces together."]}}